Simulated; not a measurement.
{"formula": "FeAl3", "space_group": "P4_2/mnm", "property": "point defect", "of": {"defect": "C on Al's site", "site": ["Al", "4c", 0, 0.5, 0]}, "method": {"name": "HSE06 supercell at one k-point, with the atoms held where r²SCAN left them after a search in PBEsol, and corrected for its size", "program": "VASP 6.6.1, with our DFT code for the band gap and the permittivities, and pydefect 0.10.1 for the correction"}, "notes": ["Only the nearest neighbours are listed, so longer bonds may be left out.", "HSE06 may make the gap of a non-magnetic compound of Fe far too wide, as it does pyrite's by over 1 eV, so levels may lie nearer one edge or both than is given.", "The remaining notes are on the crystal's structure and ground state.", "r²SCAN puts the magnetic metals Cr, Fe and Co too low in energy beside many of their compounds, so one that has been made can seem unstable, most of all where that element is among its competing phases.", "In an intermetallic compound, boride, carbide or silicide of a transition metal, the gap in r²SCAN can be too wide as well as too narrow."], "caution": "Some of these results are doubtful; see the notes after them.", "values": {"host_band_gap_eV": 0.66}, "structure": {"cell": {"a": 6.239, "c": 6.265}, "sites": [["Fe", "4f", 0.1544, 0.1544, 0], ["Al", "4c", 0, 0.5, 0], ["Al", "8j", 0.344, 0.344, 0.2628]], "relaxed_in": "r²SCAN", "starting_structure": "a calculated one from the Alexandria database"}, "ground_state": {"method": "r²SCAN", "program": "our DFT code", "energy_above_hull_meV_per_atom": 19, "magnetic_order": "none"}, "notes_on_the_results": {"notes": ["Charges from +1 to −3 were calculated, in a supercell of 64 atoms whose images lie 10.8 Å apart. There, at one mean-value k-point, away from Γ, VASP relaxed 22 defect structures with PBEsol, and then, with r²SCAN, the best at each charge that the defect held. A relaxation stops, often at its first step in the second functional, once it is predicted to gain under 4 meV more in the first or 8 meV in the second, and that gain is counted. One that runs out of steps may have up to 50 meV left. The size correction (after Kumagai and Oba) uses a static permittivity of 34 to 53 by axis. Of two sites it is on the one that is lowest at a charge of +1, by 0.44 eV in PBEsol. Its other charges were started only there, and on another site its levels may differ.", "VASP then ran HSE06 on five of the defect's structures and on the perfect cell, with the atoms held. Those are the states that were stable in r²SCAN or might become so, and the hybrid hasn't tested any other charge. The valence-band top is the perfect cell's highest level, moved by r²SCAN's step from its k-point to the true top, and the gap of 0.7 eV is HSE06's by our DFT code.", "A charge of −2 isn't counted, since its last carriers may belong to the host, and stay near the defect only in so small a cell. But it may be a real state of the defect.", "As the Fermi level rises through the gap, the defect's charge seems to go from 0 to −2. (0/−2) isn't settled: at a charge of −1, a further hole may well be held like the one before it, but this method can't show by how much. Whatever that state's energy, the charges 0 and −2 cross 0.64 eV above the valence-band top and 0.02 eV below the conduction-band bottom. The charge of 0 may not be stable at all, since the state at a charge of −1 may lie lower. No positive state was found to be stable in the gap.", "Counting from the valence-band top, the study from r²SCAN's energies, in the same gap, has (+1/0) shallow, under 0.01 eV from the conduction-band bottom by a hydrogen-like model.", "At a charge of 0, with one unpaired electron, it has 1 Fe at 1.77 Å and 4 Al at 2.25 to 2.42 Å, where Al had 2 Fe at 2.36 Å and 8 Al at 2.79 to 2.87 Å (of which 1 Fe is now 3.00 Å away and 4 Al are now 3.07 to 3.65 Å away), and lies 0.9 Å off the site. At a charge of −2, with one unpaired electron, it has 1 Fe at 1.85 Å and 4 Al at 2.15 to 2.29 Å, where Al had 2 Fe at 2.36 Å and 8 Al at 2.79 to 2.87 Å (of which 1 Fe is now 3.20 Å away and 4 Al are now 3.20 to 3.77 Å away), and lies 1.1 Å off the site.", "At a charge of 0 and −2 the host's own atoms have taken moments in the hybrid, which the runs without spin lack. That can make it far too stable, so these levels and energies can't be trusted.", "These further numbers aren't settled. Another state at a charge of 0 isn't counted, since a carrier has a wide orbital, which in so small a cell gains too much by exchange with itself. If it is counted, then by HSE06's own states, at +1, 0, −1 and −2, (−1/−2) lies 1.70 eV inside the valence band, and the charge is 0 throughout the gap. The energy of so spread an electron depends on the cell. At its one k-point, the perfect crystal's lowest empty level lies 0.47 eV above the conduction-band bottom, and the electron gains up to 0.13 eV by exchange with itself."], "on_the_method": {"known_error": "Twenty donors' levels were 0.13 eV from measured ones on average, but the eight deeper than 0.1 eV were 0.3 off and the worst 1.2."}}, "run_times": {"this_property": ["Our DFT code, r²SCAN single point (16 atoms, 36 k-points): 6 s on 4 vCPUs (Intel Xeon Platinum 8488C).", "Our DFT code, HSE06 single point with band energies (16 atoms, 54 k-points, bands at 3 k-points): 60 s on 16 vCPUs (Intel Xeon).", "Our DFT code, r²SCAN single point with band energies (16 atoms, 5×5×5 k-mesh, bands at 4 k-points): 8 s on 4 vCPUs (Intel Xeon 6975P-C).", "Our DFT code, r²SCAN DFPT Γ-point phonons, permittivity and Born charges with their ground state (16 atoms, 5×5×5 k-mesh, further k-points of its own for the field's response): 42 s on 16 vCPUs (AMD EPYC).", "pydefect, finite-size charge corrections, 26 runs: 2 to 5 s each on 4 vCPUs, summing to 84 s.", "Its runs, timed or not, include those on the perfect crystal, and the semilocal search for the defect's structures."]}}